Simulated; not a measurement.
{"formula": "Ti4CrAl3", "space_group": "P4/mmm", "property": "relaxed structure and formation energy", "method": {"name": "r²SCAN", "program": "dft", "known_error": "On magnetic metals in our tests, it missed measured formation enthalpies by 0.08 eV per atom and volumes by 2% on average. Its competing phases and elements may have used any of our builds. Put on one zero, their energies agreed within 0.13 meV per atom in nine of ten, but about one magnetic run in fifty ended in another state."}, "notes": ["A learned potential took the relaxation's first steps, and DFT finished it. No distortion of lower symmetry was looked for, except any that an order of spins or orbitals brings, so the crystal may be unstable against one.", "The hull is built from a list of measured and predicted phases of these elements, in the same method. Most of those were relaxed by a learned potential and then loosely by DFT, which in a few left the potential's cell as it was.", "In our tests the cohesive energies of 22 transition metals missed by 0.4 eV per atom on average, and a compound carries its elements' errors in proportion.", "The states at the Fermi level are averaged over about 0.1 eV.", "A label such as Ti1 counts that element's sites, in the structure's order.", "The formation energy is relative to ω-Ti (lower in r²SCAN than its usual form), antiferromagnetic bcc Cr and fcc Al.", "Our list of phases has no other structure of this formula, so none was compared.", "r²SCAN puts the magnetic metals Cr, Fe and Co too low in energy beside many of their compounds, so one that has been made can seem unstable, most of all where that element is among its competing phases. In our tests, the formation energies of CoSb, Co₂P, Zr₂Co, HfCo₂, FeGe, FeSi and Cr₃Si lay about 0.1 to 0.2 eV per atom above measured ones, but those of Pt's alloys with Cr or Fe (CrPt₃, FePt, FePt₃ and Fe₃Pt) lay about as far below.", "r²SCAN can give a metal moments that are too large, or that the real one lacks, and can choose the wrong order."], "values": {"formation_energy_eV_per_atom": -0.289, "energy_above_hull_meV_per_atom": 71, "cohesive_energy_eV_per_atom": 4.41, "band_gap_eV": 0.0, "states_at_fermi_level_per_eV_per_atom": 0.62, "unenhanced_sommerfeld_coefficient_mJ_per_K2_per_mol_of_atoms": 1.45, "density_g_per_cm3": 4.32, "volume_Å3_per_atom": 15.58, "magnetic_order": "ferrimagnetic", "kind_of_order_is_decided_in_this_method": true, "net_moment_μB_per_formula_unit": 0.35, "dimensions_of_bonding": 3, "is_polar": false, "nearest_neighbours_Å": {"Ti–Cr": 2.58, "Ti–Al": 2.78}, "neighbours": {"Ti1": "4 Cr at 2.58 Å, 6 Ti (1 at 2.76, 4 at 3.07 and 1 at 3.47 Å) and 4 Al at 2.78 Å", "Ti2": "8 Al (4 at 2.78 and 4 at 2.79 Å) and 6 Ti (4 at 3.07, 1 at 3.47 and 1 at 3.49 Å)", "Cr": "8 Ti at 2.58 Å, 4 Cr at 3.07 Å and 2 Al at 3.11 Å", "Al1": "8 Ti at 2.79 Å and 4 Al at 3.07 Å", "Al2": "8 Ti at 2.78 Å, 4 Al at 3.07 Å and 1 Cr at 3.11 Å"}, "lowest_mixture_of_other_formulas": [{"formula": "TiAl", "space_group": "P4/mmm", "share_of_atoms": 0.5, "formation_energy_eV_per_atom": -0.444, "structure_is_from": "the Materials Project"}, {"formula": "Ti3Cr3Al2", "space_group": "R3m", "share_of_atoms": 0.333, "formation_energy_eV_per_atom": -0.266, "structure_is_from": "our own calculations"}, {"formula": "Ti3Al", "space_group": "P6_3/mmc", "share_of_atoms": 0.167, "formation_energy_eV_per_atom": -0.296, "structure_is_from": "the Materials Project"}], "energy_above_that_mixture_meV_per_atom": 71}, "structure": {"cell": {"a": 3.074, "c": 13.191}, "sites": [["Ti", "2g", 0, 0, 0.1047], ["Ti", "2g", 0, 0, 0.3677], ["Cr", "1c", 0.5, 0.5, 0], ["Al", "1d", 0.5, 0.5, 0.5], ["Al", "2h", 0.5, 0.5, 0.2359]], "relaxed_in": "r²SCAN", "before_relaxation": {"source": "a calculated one from the Alexandria database", "space_group": "P4/mmm", "cell": {"a": 3.043, "c": 13.583}, "sites": [["Ti", "2g", 0, 0, 0.1025], ["Ti", "2g", 0, 0, 0.3652], ["Cr", "1c", 0.5, 0.5, 0], ["Al", "1d", 0.5, 0.5, 0.5], ["Al", "2h", 0.5, 0.5, 0.2346]]}}, "run_times": {"relaxation_and_ground_state": ["The learned potential PET-OMat, first guess at the structure, which DFT may not use (8 atoms): 11 s on 4 vCPUs (AMD EPYC).", "r²SCAN single point, 2 runs (8 atoms, spin-polarised): 17 s (72 k-points) and 2.9 min (288 k-points, light settings) on 4 vCPUs (AMD EPYC).", "r²SCAN single point, 9 runs (16 atoms, spin-polarised, light settings): from 18 s (196 k-points) to 2.5 min (200 k-points) on 16 vCPUs (AMD EPYC), summing to 11 min.", "r²SCAN relaxation, 2 runs (8 atoms, spin-polarised): 7 s (256 k-points, 7 steps) and 12 s (288 k-points, 6 steps) on 16 vCPUs (AMD EPYC).", "r²SCAN single point, 13 runs: from 9 s (8 atoms, 324 k-points, light settings) to 28 s (16 atoms, 144 k-points, spin-polarised, light settings) on 4 vCPUs (AMD EPYC), summing to 4.5 min.", "r²SCAN single point, 2 runs (16 atoms, spin-polarised): 12 s (392 k-points) and 33 s (144 k-points, light settings) on 16 vCPUs (AMD EPYC).", "r²SCAN single point with band energies (8 atoms, 784 k-points, bands at 198 k-points, spin-polarised): 18 s on 16 vCPUs (AMD EPYC).", "Together these used 3.7 vCPU-hours."]}}